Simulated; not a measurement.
{"formula": "NaLuS2", "space_group": "R-3m", "property": "surface energy and band edges", "of": {"face": "(1 0 -1 1)", "termination": "half a plane of Na, with S at 0.80 Å beneath it as cut"}, "method": {"name": "r²SCAN on a slab, with HSE06 for the band edges that are marked so", "program": "dft", "known_error": "In our tests on ten faces, ionisation energies were on average 0.4 eV off in HSE06 and 0.8 in r²SCAN, and up to 1.1 and 1.7 too low (MgO), and seven faces' affinities 0.3 and 0.4 eV off on average, and up to 0.9 and 1.2; the surface energy is untested."}, "notes": ["The cut leaves half of one plane on each side, and a face that ends in a whole plane can have very different values.", "The cut breaks 11.5 Na–S (2.89 Å) and 7.7 Lu–S (2.69 Å) bonds per nm², for the two new faces together.", "The slab is bare and stoichiometric. A learned potential (PET-OMat) chose its cut and starting positions, from which r²SCAN relaxed it, with its middle held. A reconstruction may have been missed.", "The remaining notes are on the crystal's structure and ground state.", "The gap in r²SCAN is typically 20 to 30% too narrow, by our tests."], "values": {"surface_energy_J_per_m2": 0.79, "ionisation_energy_eV": 5.29, "electron_affinity_eV": 2.62, "ionisation_energy_hse06_eV": 5.67, "electron_affinity_hse06_eV": 2.39, "gap_at_face_eV": 2.68, "tensile_surface_stress_averaged_over_directions_N_per_m": 0.2, "outer_atoms_move_out_from_slab_middle_A": {"Na": -0.19}}, "structure": {"cell": {"a": 3.886, "c": 19.825}, "sites": [["Na", "3a", 0, 0, 0], ["Lu", "3b", 0, 0, 0.5], ["S", "6c", 0, 0, 0.2414]], "relaxed_in": "r²SCAN", "starting_structure": "a measured one from the Crystallography Open Database", "slab": {"atoms": 56, "thickness_A": 23.2, "surface_cell": {"a": 6.98, "b": 7.77, "gamma": 73.8}}}, "ground_state": {"method": "r²SCAN", "program": "dft", "energy_above_hull_meV_per_atom": 0, "magnetic_order": "none"}, "run_times": {"this_property": ["The learned potential PET-OMat, first guess at the structure, which DFT may not use (4 atoms): 6 s on 4 vCPUs (AMD EPYC).", "The learned potential PET-OMat, screening and relaxations of candidate slabs, 3 runs (at most 128 atoms): from 20 s (1 face) to 2.4 min (13 faces) on 16 vCPUs, summing to 3.3 min.", "r²SCAN relaxation in a fixed cell, 6 runs (cell with vacuum): from 7 s (24 atoms, 15 k-points, 4 steps) to 43 s (40 atoms, 9 k-points, 5 steps) on 16 vCPUs, summing to 2.4 min.", "r²SCAN single point, 8 runs: from 10 s (4 atoms, 162 k-points) to 51 s (24 atoms, 18 k-points, cell with vacuum) on 4 vCPUs (Intel Xeon), summing to 3.6 min.", "r²SCAN single point, 4 runs (cell with vacuum): from 14 s (40 atoms, 4 k-points) to 26 s (40 atoms, 9 k-points) on 16 vCPUs, summing to 74 s.", "r²SCAN single point with band energies, 3 runs (cell with vacuum): from 25 s (24 atoms, 18 k-points, bands at 26 k-points) to 86 s (56 atoms, 9 k-points, bands at 20 k-points) on 16 vCPUs (Intel Xeon), summing to 2.5 min.", "r²SCAN single point with band energies (4 atoms, 108 k-points, bands at 1 k-point): 6 s on 4 vCPUs (Intel Xeon).", "HSE06 single point, 4 runs: from 12 s (4 atoms, 108 k-points) to 90 s (40 atoms, 4 k-points, cell with vacuum) on 16 vCPUs (Intel Xeon), summing to 3.2 min.", "Together these used 3.6 vCPU-hours.", "These runs were for 3 cuts of its faces together."]}}